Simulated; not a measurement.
{"material": "amorphous Si₀.₈Ba₀.₂O₁.₈ on 4H-SiC", "family": "amorphous insulators on GaN and silicon carbide", "design": {"channel": "4H-SiC", "host": "Si", "guest": "Ba", "share": 0.2, "nitrogen": 0}, "what": "one periodic stack of amorphous Si₀.₈Ba₀.₂O₁.₈ and 4H-SiC(0001), with two interfaces", "formula": "Ba7C120H24O75Si148", "method": "Quenched from the melt with the learned potential PET-MAD, and partly relaxed in r²SCAN with the channel's inner planes held. The barriers use this stack's line-up, HSE06 edges for the channel, and dielectric-dependent PBE0 edges for the vibrating glass. The channel is two mirrored halves, whose backs are capped with hydrogen and face each other across a gap.", "check_against_measurements": {"summary": "Barriers for holes were compared with 18 photoemission values from three groups, mostly of simple oxides on GaN. A change of insulator within one group's values was 0.63 eV off, against 1.03 eV for predicting no change, but among the metal oxides alone it was hardly better than predicting no change. Barriers for electrons failed the same check (1.6 eV off, no better than no change), and oxynitrides, the interface's own dipole and the other properties are unchecked.", "properties": {"barrier for holes": {"bar": "missed, with an error in a change of 0.63 eV, where 0.5 was allowed and predicting no change gives 1.03", "least_change_taken_as_resolved": "0.65 eV"}}, "failed": {"barrier for electrons": "an error in a change of 1.63 eV, against a bar of 0.50 and 1.60 for predicting no change"}}, "known_limit": "Against 12 measured cases on GaN and SiC, ten of this method's conduction edges were within about 0.8 eV, as often high as low. MgO's was about 3 eV too low, and that of an oxide of Al and Ti 1.5 eV too high. So a change in the barrier for electrons between insulators was no better than predicting none.", "caveats": ["By our own rule, a cell is partly crystallised if its cations' strongest Bragg peak is over half a perfect crystal's. Glassy ones have 0.15 to 0.4 of it, and some lie between.", "The hybrid's gaps of these glasses can miss those of real films by about 2 eV either way. Silica's is 9.9 eV against a measured 8.9 (Afanas'ev and Stesmans, 2000), and MgO's barriers on GaN are 2.3 eV for holes and 0.1 for electrons, against a measured 1.2 and 2.8 (Supardan and colleagues, 2019)."], "against_photoemission": "This very pair wasn't compared. In the check's SiO₂ on 4H-SiC, the insulator's conduction edge over the channel's valence edge is 0.13 eV above one group's measured value, and the barrier for holes is 0.88 eV above one group's measured value. This design may miss by another amount.", "quench_ps": 13.8, "partly_crystallised": false, "strongest_bragg_peak_of_the_cations": 0.258, "barriers_ev": {"electrons": 2.117, "holes": 2.598}, "r2scan_gap_at_one_k_point_ev": 3.029, "largest_force_left_ev_angstrom": 0.12, "structure_from_learned_potential": {"lattice_angstrom": [[9.228, 5.328, 0.0], [-9.228, 5.328, 0.0], [0.0, 0.0, 46.914]], "sites_fractional": [["Si", 0.9983, 0.5019, 0.584], ["Si", 0.163, 0.8385, 0.5836], ["Si", 0.9991, 0.9983, 0.5838], ["Si", 0.1672, 0.3353, 0.584], ["Si", 0.3326, 0.6766, 0.5852], ["Si", 0.3351, 0.1725, 0.5836], ["Si", 0.497, 0.5025, 0.585], ["Si", 0.6698, 0.8417, 0.5846], ["Si", 0.5014, 0.003, 0.5832], ["Si", 0.669, 0.335, 0.5839], ["Si", 0.8271, 0.6659, 0.5845], ["Si", 0.8347, 0.1706, 0.5828], ["C", 0.1646, 0.6704, 0.5716], ["C", 0.3335, 0.0038, 0.5709], ["C", 0.1658, 0.1675, 0.5705], ["C", 0.3323, 0.5063, 0.5717], ["C", 0.5011, 0.8361, 0.5706], ["C", 0.5031, 0.3384, 0.571], ["C", 0.6628, 0.6699, 0.5717], ["C", 0.8358, 0.0042, 0.5707], ["C", 0.6666, 0.1683, 0.5699], ["C", 0.8327, 0.5025, 0.5705], ["C", 0.9952, 0.8316, 0.57], ["C", 0.0023, 0.3371, 0.5704], ["Si", 0.1661, 0.667, 0.5308], ["Si", 0.3333, 0.0009, 0.5305], ["Si", 0.1662, 0.1666, 0.5304], ["Si", 0.3333, 0.5016, 0.5309], ["Si", 0.5002, 0.8333, 0.5305], ["Si", 0.5008, 0.3344, 0.5306], ["Si", 0.6655, 0.667, 0.5309], ["Si", 0.8338, 0.0007, 0.5304], ["Si", 0.6664, 0.1669, 0.5301], ["Si", 0.8332, 0.5006, 0.5304], ["Si", 0.9989, 0.8326, 0.5302], ["Si", 0.0007, 0.334, 0.5303], ["C", 0.1667, 0.5, 0.5172], ["C", 0.3333, 0.8333, 0.5172], ["C", 0.1667, 1.0, 0.5172], ["C", 0.3333, 0.3333, 0.5172], ["C", 0.5, 0.6667, 0.5172], ["C", 0.5, 0.1667, 0.5172], ["C", 0.6667, 0.5, 0.5172], ["C", 0.8333, 0.8333, 0.5172], ["C", 0.6667, 1.0, 0.5172], ["C", 0.8333, 0.3333, 0.5172], ["C", 0.0, 0.6667, 0.5172], ["C", 0.0, 0.1667, 0.5172], ["Si", 0.1667, 0.5, 0.4768], ["Si", 0.3333, 0.8333, 0.4768], ["Si", 0.1667, 1.0, 0.4768], ["Si", 0.3333, 0.3333, 0.4768], ["Si", 0.5, 0.6667, 0.4768], ["Si", 0.5, 0.1667, 0.4768], ["Si", 0.6667, 0.5, 0.4768], ["Si", 0.8333, 0.8333, 0.4768], ["Si", 0.6667, 1.0, 0.4768], ["Si", 0.8333, 0.3333, 0.4768], ["Si", 0.0, 0.6667, 0.4768], ["Si", 0.0, 0.1667, 0.4768], ["C", 0.1667, 0.6667, 0.4634], ["C", 0.3333, 0.0, 0.4634], ["C", 0.1667, 0.1667, 0.4634], ["C", 0.3333, 0.5, 0.4634], ["C", 0.5, 0.8333, 0.4634], ["C", 0.5, 0.3333, 0.4634], ["C", 0.6667, 0.6667, 0.4634], ["C", 0.8333, 0.0, 0.4634], ["C", 0.6667, 0.1667, 0.4634], ["C", 0.8333, 0.5, 0.4634], ["C", 0.0, 0.8333, 0.4634], ["C", 0.0, 0.3333, 0.4634], ["Si", 0.1667, 0.6667, 0.4231], ["Si", 0.3333, 0.0, 0.4231], ["Si", 0.1667, 0.1667, 0.4231], ["Si", 0.3333, 0.5, 0.4231], ["Si", 0.5, 0.8333, 0.4231], ["Si", 0.5, 0.3333, 0.4231], ["Si", 0.6667, 0.6667, 0.4231], ["Si", 0.8333, 0.0, 0.4231], ["Si", 0.6667, 0.1667, 0.4231], ["Si", 0.8333, 0.5, 0.4231], ["Si", 0.0, 0.8333, 0.4231], ["Si", 0.0, 0.3333, 0.4231], ["C", 1.0, 0.5, 0.4098], ["C", 0.1667, 0.8333, 0.4098], ["C", 0.0, 0.0, 0.4098], ["C", 0.1667, 0.3333, 0.4098], ["C", 0.3333, 0.6667, 0.4098], ["C", 0.3333, 0.1667, 0.4098], ["C", 0.5, 0.5, 0.4098], ["C", 0.6667, 0.8333, 0.4098], ["C", 0.5, 1.0, 0.4098], ["C", 0.6667, 0.3333, 0.4098], ["C", 0.8333, 0.6667, 0.4098], ["C", 0.8333, 0.1667, 0.4098], ["Si", 1.0, 0.5, 0.3695], ["Si", 0.1667, 0.8333, 0.3695], ["Si", 0.0, 0.0, 0.3695], ["Si", 0.1667, 0.3333, 0.3695], ["Si", 0.3333, 0.6667, 0.3695], ["Si", 0.3333, 0.1667, 0.3695], ["Si", 0.5, 0.5, 0.3695], ["Si", 0.6667, 0.8333, 0.3695], ["Si", 0.5, 1.0, 0.3695], ["Si", 0.6667, 0.3333, 0.3695], ["Si", 0.8333, 0.6667, 0.3695], ["Si", 0.8333, 0.1667, 0.3695], ["C", 0.1667, 0.6667, 0.356], ["C", 0.3333, 0.0, 0.356], ["C", 0.1667, 0.1667, 0.356], ["C", 0.3333, 0.5, 0.356], ["C", 0.5, 0.8333, 0.356], ["C", 0.5, 0.3333, 0.356], ["C", 0.6667, 0.6667, 0.356], ["C", 0.8333, 0.0, 0.356], ["C", 0.6667, 0.1667, 0.356], ["C", 0.8333, 0.5, 0.356], ["C", 0.0, 0.8333, 0.356], ["C", 0.0, 0.3333, 0.356], ["H", 0.1667, 0.6667, 0.3332], ["H", 0.3333, 0.0, 0.3332], ["H", 0.1667, 0.1667, 0.3332], ["H", 0.3333, 0.5, 0.3332], ["H", 0.5, 0.8333, 0.3332], ["H", 0.5, 0.3333, 0.3332], ["H", 0.6667, 0.6667, 0.3332], ["H", 0.8333, 0.0, 0.3332], ["H", 0.6667, 0.1667, 0.3332], ["H", 0.8333, 0.5, 0.3332], ["H", 0.0, 0.8333, 0.3332], ["H", 0.0, 0.3333, 0.3332], ["Si", 0.9988, 0.4968, 0.9991], ["Si", 0.1652, 0.8309, 0.9996], ["Si", 0.0042, 0.0042, 0.0023], ["Si", 0.1727, 0.3353, 0.0002], ["Si", 0.3347, 0.6652, 0.0023], ["Si", 0.3348, 0.1643, 0.9978], ["Si", 0.5026, 0.4999, 0.0009], ["Si", 0.673, 0.8361, 0.0008], ["Si", 0.498, 0.9914, 0.9985], ["Si", 0.6635, 0.3282, 0.9978], ["Si", 0.8397, 0.6735, 0.9988], ["Si", 0.8346, 0.165, 0.001], ["C", 0.1656, 0.6643, 0.0131], ["C", 0.3344, 0.9965, 0.0122], ["C", 0.1712, 0.1694, 0.0135], ["C", 0.336, 0.4994, 0.0149], ["C", 0.5033, 0.8315, 0.0137], ["C", 0.5014, 0.3323, 0.0126], ["C", 0.6706, 0.6674, 0.0126], ["C", 0.8357, 0.001, 0.0153], ["C", 0.6651, 0.1631, 0.0121], ["C", 0.8323, 0.4997, 0.0114], ["C", 0.0029, 0.8357, 0.014], ["C", 0.0026, 0.333, 0.0127], ["Si", 0.166, 0.6662, 0.0536], ["Si", 0.3336, 0.9995, 0.0529], ["Si", 0.1679, 0.1676, 0.0537], ["Si", 0.3336, 0.4994, 0.0544], ["Si", 0.5008, 0.8335, 0.0539], ["Si", 0.5003, 0.3329, 0.0531], ["Si", 0.6676, 0.6668, 0.0535], ["Si", 0.8335, 0.0002, 0.0546], ["Si", 0.6657, 0.1659, 0.0531], ["Si", 0.8327, 0.4999, 0.0528], ["Si", 0.0005, 0.8336, 0.0539], ["Si", 0.0007, 0.3334, 0.0535], ["C", 0.1667, 0.5, 0.067], ["C", 0.3333, 0.8333, 0.067], ["C", 0.1667, 1.0, 0.067], ["C", 0.3333, 0.3333, 0.067], ["C", 0.5, 0.6667, 0.067], ["C", 0.5, 0.1667, 0.067], ["C", 0.6667, 0.5, 0.067], ["C", 0.8333, 0.8333, 0.067], ["C", 0.6667, 1.0, 0.067], ["C", 0.8333, 0.3333, 0.067], ["C", 0.0, 0.6667, 0.067], ["C", 0.0, 0.1667, 0.067], ["Si", 0.1667, 0.5, 0.1073], ["Si", 0.3333, 0.8333, 0.1073], ["Si", 0.1667, 1.0, 0.1073], ["Si", 0.3333, 0.3333, 0.1073], ["Si", 0.5, 0.6667, 0.1073], ["Si", 0.5, 0.1667, 0.1073], ["Si", 0.6667, 0.5, 0.1073], ["Si", 0.8333, 0.8333, 0.1073], ["Si", 0.6667, 1.0, 0.1073], ["Si", 0.8333, 0.3333, 0.1073], ["Si", 0.0, 0.6667, 0.1073], ["Si", 0.0, 0.1667, 0.1073], ["C", 0.1667, 0.6667, 0.1208], ["C", 0.3333, 0.0, 0.1208], ["C", 0.1667, 0.1667, 0.1208], ["C", 0.3333, 0.5, 0.1208], ["C", 0.5, 0.8333, 0.1208], ["C", 0.5, 0.3333, 0.1208], ["C", 0.6667, 0.6667, 0.1208], ["C", 0.8333, 0.0, 0.1208], ["C", 0.6667, 0.1667, 0.1208], ["C", 0.8333, 0.5, 0.1208], ["C", 0.0, 0.8333, 0.1208], ["C", 0.0, 0.3333, 0.1208], ["Si", 0.1667, 0.6667, 0.161], ["Si", 0.3333, 0.0, 0.161], ["Si", 0.1667, 0.1667, 0.161], ["Si", 0.3333, 0.5, 0.161], ["Si", 0.5, 0.8333, 0.161], ["Si", 0.5, 0.3333, 0.161], ["Si", 0.6667, 0.6667, 0.161], ["Si", 0.8333, 0.0, 0.161], ["Si", 0.6667, 0.1667, 0.161], ["Si", 0.8333, 0.5, 0.161], ["Si", 0.0, 0.8333, 0.161], ["Si", 0.0, 0.3333, 0.161], ["C", 1.0, 0.5, 0.1743], ["C", 0.1667, 0.8333, 0.1743], ["C", 0.0, 0.0, 0.1743], ["C", 0.1667, 0.3333, 0.1743], ["C", 0.3333, 0.6667, 0.1743], ["C", 0.3333, 0.1667, 0.1743], ["C", 0.5, 0.5, 0.1743], ["C", 0.6667, 0.8333, 0.1743], ["C", 0.5, 1.0, 0.1743], ["C", 0.6667, 0.3333, 0.1743], ["C", 0.8333, 0.6667, 0.1743], ["C", 0.8333, 0.1667, 0.1743], ["Si", 1.0, 0.5, 0.2147], ["Si", 0.1667, 0.8333, 0.2147], ["Si", 0.0, 0.0, 0.2147], ["Si", 0.1667, 0.3333, 0.2147], ["Si", 0.3333, 0.6667, 0.2147], ["Si", 0.3333, 0.1667, 0.2147], ["Si", 0.5, 0.5, 0.2147], ["Si", 0.6667, 0.8333, 0.2147], ["Si", 0.5, 1.0, 0.2147], ["Si", 0.6667, 0.3333, 0.2147], ["Si", 0.8333, 0.6667, 0.2147], ["Si", 0.8333, 0.1667, 0.2147], ["C", 0.1667, 0.6667, 0.2281], ["C", 0.3333, 0.0, 0.2281], ["C", 0.1667, 0.1667, 0.2281], ["C", 0.3333, 0.5, 0.2281], ["C", 0.5, 0.8333, 0.2281], ["C", 0.5, 0.3333, 0.2281], ["C", 0.6667, 0.6667, 0.2281], ["C", 0.8333, 0.0, 0.2281], ["C", 0.6667, 0.1667, 0.2281], ["C", 0.8333, 0.5, 0.2281], ["C", 0.0, 0.8333, 0.2281], ["C", 0.0, 0.3333, 0.2281], ["H", 0.1667, 0.6667, 0.2509], ["H", 0.3333, 0.0, 0.2509], ["H", 0.1667, 0.1667, 0.2509], ["H", 0.3333, 0.5, 0.2509], ["H", 0.5, 0.8333, 0.2509], ["H", 0.5, 0.3333, 0.2509], ["H", 0.6667, 0.6667, 0.2509], ["H", 0.8333, 0.0, 0.2509], ["H", 0.6667, 0.1667, 0.2509], ["H", 0.8333, 0.5, 0.2509], ["H", 0.0, 0.8333, 0.2509], ["H", 0.0, 0.3333, 0.2509], ["O", 0.3757, 0.151, 0.6949], ["Si", 0.0188, 0.6616, 0.8067], ["O", 0.9505, 0.4887, 0.8135], ["O", 0.6534, 0.3099, 0.9634], ["O", 0.9819, 0.6726, 0.7739], ["O", 0.6874, 0.8689, 0.619], ["Si", 0.6076, 0.9341, 0.7957], ["O", 0.0937, 0.7588, 0.7233], ["O", 0.7548, 0.8314, 0.8777], ["O", 0.704, 0.862, 0.966], ["Ba", 0.8768, 0.9562, 0.7257], ["O", 0.9777, 0.4798, 0.6189], ["O", 0.4716, 0.4806, 0.62], ["Si", 0.3, 0.721, 0.7867], ["O", 0.0594, 0.897, 0.9199], ["O", 0.2017, 0.3623, 0.9646], ["O", 0.6667, 0.3196, 0.8058], ["O", 0.5997, 0.8973, 0.9146], ["O", 0.9952, 0.9756, 0.6184], ["Si", 0.4186, 0.0284, 0.6877], ["Si", 0.8375, 0.3327, 0.6313], ["O", 0.203, 0.0622, 0.8629], ["Si", 0.5302, 0.1614, 0.8156], ["Si", 0.7127, 0.1019, 0.8466], ["Si", 0.9116, 0.3439, 0.7386], ["O", 0.8465, 0.3106, 0.6649], ["O", 0.3657, 0.4678, 0.7359], ["Si", 0.9612, 0.4824, 0.9306], ["O", 0.5636, 0.358, 0.9127], ["O", 0.1414, 0.81, 0.9652], ["O", 0.3622, 0.3515, 0.8541], ["O", 0.2918, 0.8239, 0.763], ["O", 0.1592, 0.8564, 0.6181], ["Si", 0.8478, 0.0084, 0.9542], ["O", 0.7776, 0.0298, 0.6722], ["O", 0.8186, 0.2069, 0.7167], ["O", 0.5912, 0.1193, 0.6829], ["O", 0.3357, 0.6497, 0.9674], ["Ba", 0.5729, 0.5507, 0.8828], ["O", 0.7284, 0.7648, 0.6657], ["O", 0.811, 0.3445, 0.9197], ["O", 0.961, 0.6303, 0.9222], ["O", 0.3307, 0.1599, 0.9643], ["O", 0.5172, 0.83, 0.6606], ["Si", 0.683, 0.8768, 0.6535], ["Ba", 0.2307, 0.1691, 0.9184], ["O", 0.2359, 0.555, 0.7754], ["Si", 0.8246, 0.3327, 0.8028], ["O", 0.9934, 0.0155, 0.9674], ["Si", 0.2322, 0.1626, 0.6849], ["Si", 0.277, 0.6278, 0.9057], ["O", 0.8753, 0.0241, 0.9206], ["O", 0.7315, 0.9499, 0.7753], ["O", 0.3305, 0.7102, 0.6199], ["O", 0.6927, 0.3304, 0.6186], ["Si", 0.3467, 0.5143, 0.9546], ["O", 0.8192, 0.6891, 0.7325], ["Si", 0.8007, 0.6654, 0.6538], ["Ba", 0.9174, 0.9469, 0.8272], ["O", 0.9891, 0.4823, 0.9645], ["Si", 0.2547, 0.7854, 0.7295], ["O", 0.5011, 0.9938, 0.6179], ["Si", 0.4878, 0.9391, 0.9298], ["Ba", 0.5715, 0.4582, 0.7122], ["O", 0.1936, 0.7157, 0.8124], ["Si", 0.7486, 0.9514, 0.8962], ["Si", 0.075, 0.912, 0.6395], ["O", 0.5373, 0.104, 0.9197], ["O", 0.3389, 0.1975, 0.6181], ["O", 0.5767, 0.13, 0.8474], ["O", 0.854, 0.2945, 0.7712], ["O", 0.4613, 0.7737, 0.7974], ["O", 0.8877, 0.4798, 0.7315], ["O", 0.075, 0.3766, 0.7364], ["O", 0.4884, 0.9558, 0.9642], ["O", 0.3625, 0.5467, 0.9204], ["Si", 0.244, 0.5043, 0.7413], ["O", 0.2944, 0.6336, 0.8724], ["O", 0.7251, 0.5168, 0.6693], ["Si", 0.4123, 0.8572, 0.6396], ["O", 0.3357, 0.9172, 0.6614], ["O", 0.3814, 0.16, 0.8176], ["O", 0.3829, 0.9258, 0.7148], ["O", 0.1451, 0.1869, 0.8203], ["Si", 0.6361, 0.2797, 0.9286], ["Si", 0.329, 0.3336, 0.6326], ["O", 0.8379, 0.1475, 0.966], ["O", 0.9717, 0.7405, 0.8291], ["O", 0.8375, 0.1907, 0.6174], ["O", 0.1081, 0.5089, 0.9143], ["O", 0.8621, 0.7046, 0.9642], ["O", 0.3165, 0.3206, 0.6668], ["O", 0.7785, 0.0926, 0.8765], ["O", 0.6668, 0.9533, 0.8292], ["O", 0.1209, 0.1396, 0.7087], ["O", 0.8418, 0.2293, 0.8269], ["Ba", 0.1874, 0.4382, 0.832], ["O", 0.4887, 0.5105, 0.9657], ["Si", 0.0073, 0.7728, 0.9429], ["Si", 0.7589, 0.166, 0.6839], ["Si", 0.2742, 0.1918, 0.8396], ["O", 0.1667, 0.0434, 0.6601], ["O", 0.3323, 0.797, 0.9182], ["O", 0.5439, 0.0485, 0.7939], ["O", 0.8042, 0.6577, 0.6186], ["Ba", 0.1463, 0.8139, 0.8742], ["Si", 0.9405, 0.6508, 0.7396], ["O", 0.9723, 0.7787, 0.6599], ["O", 0.2622, 0.642, 0.7221], ["O", 0.1862, 0.3325, 0.6188]]}, "structure_after_r2scan": {"lattice_angstrom": [[9.228, 5.328, 0.0], [-9.228, 5.328, 0.0], [0.0, 0.0, 46.914]], "sites_fractional": [["Si", 0.9972, 0.5002, 0.5841], ["Si", 0.162, 0.837, 0.5836], ["Si", 0.9984, 0.9973, 0.5838], ["Si", 0.1663, 0.3338, 0.584], ["Si", 0.3315, 0.6744, 0.5851], ["Si", 0.3342, 0.1711, 0.5835], ["Si", 0.4964, 0.5011, 0.585], ["Si", 0.6688, 0.8398, 0.5844], ["Si", 0.5001, 0.0011, 0.5834], ["Si", 0.6681, 0.3335, 0.584], ["Si", 0.8266, 0.6646, 0.5845], ["Si", 0.8336, 0.169, 0.5829], ["C", 0.1636, 0.669, 0.5717], ["C", 0.3328, 0.0025, 0.5711], ["C", 0.1649, 0.1662, 0.5705], ["C", 0.3316, 0.505, 0.5717], ["C", 0.5003, 0.8348, 0.5707], ["C", 0.5024, 0.337, 0.571], ["C", 0.6624, 0.6687, 0.5718], ["C", 0.8349, 0.0029, 0.5708], ["C", 0.6652, 0.1665, 0.5701], ["C", 0.832, 0.5016, 0.5706], ["C", 0.9946, 0.8306, 0.5701], ["C", 0.0016, 0.3358, 0.5705], ["Si", 0.1657, 0.6666, 0.5308], ["Si", 0.3333, 0.0007, 0.5306], ["Si", 0.1659, 0.1662, 0.5305], ["Si", 0.3332, 0.5015, 0.531], ["Si", 0.5001, 0.833, 0.5305], ["Si", 0.501, 0.3342, 0.5306], ["Si", 0.6653, 0.6667, 0.5309], ["Si", 0.8338, 0.0006, 0.5304], ["Si", 0.666, 0.1664, 0.5302], ["Si", 0.8331, 0.5005, 0.5305], ["Si", 0.9987, 0.8323, 0.5303], ["Si", 0.0007, 0.3338, 0.5304], ["C", 0.1667, 0.5, 0.5172], ["C", 0.3333, 0.8333, 0.5172], ["C", 0.1667, 1.0, 0.5172], ["C", 0.3333, 0.3333, 0.5172], ["C", 0.5, 0.6667, 0.5172], ["C", 0.5, 0.1667, 0.5172], ["C", 0.6667, 0.5, 0.5172], ["C", 0.8333, 0.8333, 0.5172], ["C", 0.6667, 1.0, 0.5172], ["C", 0.8333, 0.3333, 0.5172], ["C", 0.0, 0.6667, 0.5172], ["C", 0.0, 0.1667, 0.5172], ["Si", 0.1667, 0.5, 0.4768], ["Si", 0.3333, 0.8333, 0.4768], ["Si", 0.1667, 1.0, 0.4768], ["Si", 0.3333, 0.3333, 0.4768], ["Si", 0.5, 0.6667, 0.4768], ["Si", 0.5, 0.1667, 0.4768], ["Si", 0.6667, 0.5, 0.4768], ["Si", 0.8333, 0.8333, 0.4768], ["Si", 0.6667, 1.0, 0.4768], ["Si", 0.8333, 0.3333, 0.4768], ["Si", 0.0, 0.6667, 0.4768], ["Si", 0.0, 0.1667, 0.4768], ["C", 0.1667, 0.6667, 0.4634], ["C", 0.3333, 0.0, 0.4634], ["C", 0.1667, 0.1667, 0.4634], ["C", 0.3333, 0.5, 0.4634], ["C", 0.5, 0.8333, 0.4634], ["C", 0.5, 0.3333, 0.4634], ["C", 0.6667, 0.6667, 0.4634], ["C", 0.8333, 0.0, 0.4634], ["C", 0.6667, 0.1667, 0.4634], ["C", 0.8333, 0.5, 0.4634], ["C", 0.0, 0.8333, 0.4634], ["C", 0.0, 0.3333, 0.4634], ["Si", 0.1667, 0.6667, 0.4231], ["Si", 0.3333, 0.0, 0.4231], ["Si", 0.1667, 0.1667, 0.4231], ["Si", 0.3333, 0.5, 0.4231], ["Si", 0.5, 0.8333, 0.4231], ["Si", 0.5, 0.3333, 0.4231], ["Si", 0.6667, 0.6667, 0.4231], ["Si", 0.8333, 0.0, 0.4231], ["Si", 0.6667, 0.1667, 0.4231], ["Si", 0.8333, 0.5, 0.4231], ["Si", 0.0, 0.8333, 0.4231], ["Si", 0.0, 0.3333, 0.4231], ["C", 1.0, 0.5, 0.4098], ["C", 0.1667, 0.8333, 0.4098], ["C", 0.0, 0.0, 0.4098], ["C", 0.1667, 0.3333, 0.4098], ["C", 0.3333, 0.6667, 0.4098], ["C", 0.3333, 0.1667, 0.4098], ["C", 0.5, 0.5, 0.4098], ["C", 0.6667, 0.8333, 0.4098], ["C", 0.5, 1.0, 0.4098], ["C", 0.6667, 0.3333, 0.4098], ["C", 0.8333, 0.6667, 0.4098], ["C", 0.8333, 0.1667, 0.4098], ["Si", 1.0, 0.5, 0.3695], ["Si", 0.1667, 0.8333, 0.3695], ["Si", 0.0, 0.0, 0.3695], ["Si", 0.1667, 0.3333, 0.3695], ["Si", 0.3333, 0.6667, 0.3695], ["Si", 0.3333, 0.1667, 0.3695], ["Si", 0.5, 0.5, 0.3695], ["Si", 0.6667, 0.8333, 0.3695], ["Si", 0.5, 1.0, 0.3695], ["Si", 0.6667, 0.3333, 0.3695], ["Si", 0.8333, 0.6667, 0.3695], ["Si", 0.8333, 0.1667, 0.3695], ["C", 0.1667, 0.6667, 0.356], ["C", 0.3333, 0.0, 0.356], ["C", 0.1667, 0.1667, 0.356], ["C", 0.3333, 0.5, 0.356], ["C", 0.5, 0.8333, 0.356], ["C", 0.5, 0.3333, 0.356], ["C", 0.6667, 0.6667, 0.356], ["C", 0.8333, 0.0, 0.356], ["C", 0.6667, 0.1667, 0.356], ["C", 0.8333, 0.5, 0.356], ["C", 0.0, 0.8333, 0.356], ["C", 0.0, 0.3333, 0.356], ["H", 0.1667, 0.6667, 0.3332], ["H", 0.3333, 0.0, 0.3332], ["H", 0.1667, 0.1667, 0.3332], ["H", 0.3333, 0.5, 0.3332], ["H", 0.5, 0.8333, 0.3332], ["H", 0.5, 0.3333, 0.3332], ["H", 0.6667, 0.6667, 0.3332], ["H", 0.8333, 0.0, 0.3332], ["H", 0.6667, 0.1667, 0.3332], ["H", 0.8333, 0.5, 0.3332], ["H", 0.0, 0.8333, 0.3332], ["H", 0.0, 0.3333, 0.3332], ["Si", 0.9983, 0.4961, 0.9994], ["Si", 0.1644, 0.8302, 0.9998], ["Si", 0.0035, 0.0033, 0.0024], ["Si", 0.1717, 0.3343, 0.0004], ["Si", 0.334, 0.6649, 0.0022], ["Si", 0.3343, 0.1635, 0.9979], ["Si", 0.502, 0.4993, 0.0009], ["Si", 0.6722, 0.8352, 0.0008], ["Si", 0.4976, 0.991, 0.9986], ["Si", 0.6633, 0.3277, 0.998], ["Si", 0.8387, 0.672, 0.9991], ["Si", 0.834, 0.1645, 0.0011], ["C", 0.1653, 0.6638, 0.0131], ["C", 0.3339, 0.996, 0.0122], ["C", 0.1707, 0.1685, 0.0135], ["C", 0.3354, 0.499, 0.0149], ["C", 0.5026, 0.8309, 0.0136], ["C", 0.5012, 0.3319, 0.0125], ["C", 0.6699, 0.6667, 0.0126], ["C", 0.8351, 0.0004, 0.0153], ["C", 0.6648, 0.1626, 0.0121], ["C", 0.832, 0.4989, 0.0115], ["C", 0.0023, 0.8351, 0.0141], ["C", 0.002, 0.3324, 0.0128], ["Si", 0.166, 0.6661, 0.0536], ["Si", 0.3335, 0.9993, 0.0529], ["Si", 0.1678, 0.1674, 0.0536], ["Si", 0.3334, 0.4993, 0.0544], ["Si", 0.5007, 0.8332, 0.0538], ["Si", 0.5002, 0.3328, 0.053], ["Si", 0.6674, 0.6666, 0.0534], ["Si", 0.8334, 0.0, 0.0545], ["Si", 0.6656, 0.1656, 0.053], ["Si", 0.8325, 0.4997, 0.0528], ["Si", 0.0004, 0.8336, 0.0539], ["Si", 0.0006, 0.3331, 0.0535], ["C", 0.1667, 0.5, 0.067], ["C", 0.3333, 0.8333, 0.067], ["C", 0.1667, 1.0, 0.067], ["C", 0.3333, 0.3333, 0.067], ["C", 0.5, 0.6667, 0.067], ["C", 0.5, 0.1667, 0.067], ["C", 0.6667, 0.5, 0.067], ["C", 0.8333, 0.8333, 0.067], ["C", 0.6667, 1.0, 0.067], ["C", 0.8333, 0.3333, 0.067], ["C", 0.0, 0.6667, 0.067], ["C", 0.0, 0.1667, 0.067], ["Si", 0.1667, 0.5, 0.1073], ["Si", 0.3333, 0.8333, 0.1073], ["Si", 0.1667, 1.0, 0.1073], ["Si", 0.3333, 0.3333, 0.1073], ["Si", 0.5, 0.6667, 0.1073], ["Si", 0.5, 0.1667, 0.1073], ["Si", 0.6667, 0.5, 0.1073], ["Si", 0.8333, 0.8333, 0.1073], ["Si", 0.6667, 1.0, 0.1073], ["Si", 0.8333, 0.3333, 0.1073], ["Si", 0.0, 0.6667, 0.1073], ["Si", 0.0, 0.1667, 0.1073], ["C", 0.1667, 0.6667, 0.1208], ["C", 0.3333, 0.0, 0.1208], ["C", 0.1667, 0.1667, 0.1208], ["C", 0.3333, 0.5, 0.1208], ["C", 0.5, 0.8333, 0.1208], ["C", 0.5, 0.3333, 0.1208], ["C", 0.6667, 0.6667, 0.1208], ["C", 0.8333, 0.0, 0.1208], ["C", 0.6667, 0.1667, 0.1208], ["C", 0.8333, 0.5, 0.1208], ["C", 0.0, 0.8333, 0.1208], ["C", 0.0, 0.3333, 0.1208], ["Si", 0.1667, 0.6667, 0.161], ["Si", 0.3333, 0.0, 0.161], ["Si", 0.1667, 0.1667, 0.161], ["Si", 0.3333, 0.5, 0.161], ["Si", 0.5, 0.8333, 0.161], ["Si", 0.5, 0.3333, 0.161], ["Si", 0.6667, 0.6667, 0.161], ["Si", 0.8333, 0.0, 0.161], ["Si", 0.6667, 0.1667, 0.161], ["Si", 0.8333, 0.5, 0.161], ["Si", 0.0, 0.8333, 0.161], ["Si", 0.0, 0.3333, 0.161], ["C", 1.0, 0.5, 0.1743], ["C", 0.1667, 0.8333, 0.1743], ["C", 0.0, 0.0, 0.1743], ["C", 0.1667, 0.3333, 0.1743], ["C", 0.3333, 0.6667, 0.1743], ["C", 0.3333, 0.1667, 0.1743], ["C", 0.5, 0.5, 0.1743], ["C", 0.6667, 0.8333, 0.1743], ["C", 0.5, 1.0, 0.1743], ["C", 0.6667, 0.3333, 0.1743], ["C", 0.8333, 0.6667, 0.1743], ["C", 0.8333, 0.1667, 0.1743], ["Si", 1.0, 0.5, 0.2147], ["Si", 0.1667, 0.8333, 0.2147], ["Si", 0.0, 0.0, 0.2147], ["Si", 0.1667, 0.3333, 0.2147], ["Si", 0.3333, 0.6667, 0.2147], ["Si", 0.3333, 0.1667, 0.2147], ["Si", 0.5, 0.5, 0.2147], ["Si", 0.6667, 0.8333, 0.2147], ["Si", 0.5, 1.0, 0.2147], ["Si", 0.6667, 0.3333, 0.2147], ["Si", 0.8333, 0.6667, 0.2147], ["Si", 0.8333, 0.1667, 0.2147], ["C", 0.1667, 0.6667, 0.2281], ["C", 0.3333, 0.0, 0.2281], ["C", 0.1667, 0.1667, 0.2281], ["C", 0.3333, 0.5, 0.2281], ["C", 0.5, 0.8333, 0.2281], ["C", 0.5, 0.3333, 0.2281], ["C", 0.6667, 0.6667, 0.2281], ["C", 0.8333, 0.0, 0.2281], ["C", 0.6667, 0.1667, 0.2281], ["C", 0.8333, 0.5, 0.2281], ["C", 0.0, 0.8333, 0.2281], ["C", 0.0, 0.3333, 0.2281], ["H", 0.1667, 0.6667, 0.2509], ["H", 0.3333, 0.0, 0.2509], ["H", 0.1667, 0.1667, 0.2509], ["H", 0.3333, 0.5, 0.2509], ["H", 0.5, 0.8333, 0.2509], ["H", 0.5, 0.3333, 0.2509], ["H", 0.6667, 0.6667, 0.2509], ["H", 0.8333, 0.0, 0.2509], ["H", 0.6667, 0.1667, 0.2509], ["H", 0.8333, 0.5, 0.2509], ["H", 0.0, 0.8333, 0.2509], ["H", 0.0, 0.3333, 0.2509], ["O", 0.3731, 0.1441, 0.6953], ["Si", 0.0114, 0.6519, 0.8067], ["O", 0.9421, 0.4786, 0.8132], ["O", 0.6531, 0.309, 0.9635], ["O", 0.9775, 0.666, 0.7738], ["O", 0.6853, 0.8653, 0.619], ["Si", 0.5971, 0.9221, 0.7976], ["O", 0.0935, 0.7515, 0.7236], ["O", 0.7567, 0.832, 0.8773], ["O", 0.7035, 0.861, 0.966], ["Ba", 0.8785, 0.9524, 0.7262], ["O", 0.9765, 0.4768, 0.6191], ["O", 0.4711, 0.4793, 0.6202], ["Si", 0.2931, 0.7094, 0.7872], ["O", 0.0532, 0.8926, 0.9201], ["O", 0.201, 0.3607, 0.9646], ["O", 0.6613, 0.3092, 0.8039], ["O", 0.598, 0.894, 0.9143], ["O", 0.9943, 0.9749, 0.6185], ["Si", 0.4159, 0.0213, 0.688], ["Si", 0.8358, 0.33, 0.6313], ["O", 0.2095, 0.0568, 0.8639], ["Si", 0.5248, 0.1557, 0.8156], ["Si", 0.7071, 0.0975, 0.8472], ["Si", 0.9106, 0.3374, 0.7381], ["O", 0.8432, 0.3063, 0.665], ["O", 0.3645, 0.459, 0.7364], ["Si", 0.9605, 0.4798, 0.931], ["O", 0.5626, 0.356, 0.913], ["O", 0.1396, 0.8094, 0.9653], ["O", 0.3563, 0.3462, 0.8547], ["O", 0.2901, 0.8149, 0.7634], ["O", 0.1562, 0.8523, 0.6183], ["Si", 0.8472, 0.0075, 0.9543], ["O", 0.7756, 0.0241, 0.6721], ["O", 0.816, 0.2, 0.7164], ["O", 0.5886, 0.1126, 0.6831], ["O", 0.3345, 0.6479, 0.9673], ["Ba", 0.5709, 0.5479, 0.8832], ["O", 0.723, 0.7578, 0.6658], ["O", 0.8104, 0.3428, 0.9199], ["O", 0.9617, 0.6283, 0.9227], ["O", 0.3311, 0.1582, 0.9643], ["O", 0.5146, 0.8247, 0.6607], ["Si", 0.6799, 0.8712, 0.6533], ["Ba", 0.2297, 0.1651, 0.9188], ["O", 0.2307, 0.5449, 0.7754], ["Si", 0.8195, 0.3223, 0.802], ["O", 0.9926, 0.0143, 0.9674], ["Si", 0.2322, 0.1591, 0.6845], ["Si", 0.2752, 0.6256, 0.9058], ["O", 0.8737, 0.0233, 0.9206], ["O", 0.7251, 0.9387, 0.7781], ["O", 0.3286, 0.7061, 0.6198], ["O", 0.6911, 0.3278, 0.6188], ["Si", 0.3455, 0.5127, 0.9547], ["O", 0.8178, 0.683, 0.7321], ["Si", 0.7994, 0.6621, 0.6538], ["Ba", 0.9054, 0.9365, 0.8259], ["O", 0.9889, 0.4807, 0.9648], ["Si", 0.2548, 0.7786, 0.7299], ["O", 0.4983, 0.99, 0.6183], ["Si", 0.4876, 0.9373, 0.9299], ["Ba", 0.5708, 0.4496, 0.7122], ["O", 0.1851, 0.7038, 0.8125], ["Si", 0.7481, 0.9504, 0.8962], ["Si", 0.0727, 0.9096, 0.6392], ["O", 0.5386, 0.1028, 0.9199], ["O", 0.3379, 0.1961, 0.6182], ["O", 0.5762, 0.1331, 0.8476], ["O", 0.8524, 0.2851, 0.7706], ["O", 0.453, 0.7603, 0.7988], ["O", 0.8866, 0.4735, 0.7315], ["O", 0.0737, 0.37, 0.7358], ["O", 0.4882, 0.9542, 0.9643], ["O", 0.3608, 0.5445, 0.9204], ["Si", 0.2427, 0.4965, 0.7413], ["O", 0.2888, 0.6304, 0.8724], ["O", 0.7267, 0.5139, 0.6694], ["Si", 0.4094, 0.8519, 0.6395], ["O", 0.3321, 0.9085, 0.662], ["O", 0.3783, 0.159, 0.8175], ["O", 0.3827, 0.9212, 0.7155], ["O", 0.1363, 0.1754, 0.8222], ["Si", 0.6356, 0.2781, 0.929], ["Si", 0.3286, 0.3321, 0.6324], ["O", 0.8377, 0.1466, 0.9661], ["O", 0.9633, 0.7303, 0.829], ["O", 0.836, 0.1884, 0.6175], ["O", 0.1065, 0.5051, 0.9145], ["O", 0.8594, 0.7012, 0.9643], ["O", 0.3177, 0.3174, 0.6668], ["O", 0.7771, 0.0926, 0.8768], ["O", 0.6523, 0.943, 0.8314], ["O", 0.1203, 0.1363, 0.7083], ["O", 0.8343, 0.2175, 0.8259], ["Ba", 0.1805, 0.4289, 0.8331], ["O", 0.4876, 0.5097, 0.9658], ["Si", 0.0045, 0.77, 0.9434], ["Si", 0.7568, 0.1606, 0.6836], ["Si", 0.2705, 0.1847, 0.8405], ["O", 0.1681, 0.0401, 0.6598], ["O", 0.3314, 0.7948, 0.9183], ["O", 0.5318, 0.0345, 0.7952], ["O", 0.8043, 0.6554, 0.6188], ["Ba", 0.1334, 0.8037, 0.8751], ["Si", 0.9389, 0.6443, 0.7395], ["O", 0.9693, 0.7791, 0.6604], ["O", 0.2647, 0.6366, 0.7224], ["O", 0.1855, 0.3308, 0.619]]}, "definitions": "The barrier for holes is the channel's valence edge less the insulator's, and that for electrons is the insulator's conduction edge less the channel's. By our own rule, the glass's valence edge passes over one filled level for every 20 anions, which in oxides usually puts it 0.2 to 0.7 eV under the highest, and with nitrogen can put it further. Its conduction edge passes over up to as many empty levels that are spread over fewer than ten atoms.", "run_times": ["r²SCAN and HSE06 on the channel's crystal (8 atoms): 8 s on 16 vCPUs (Intel Xeon).", "melt, quench and vibrations of the glass with PET-MAD, 6 runs (112 atoms): 2,638 to 3,218 s each on 4 vCPUs (AMD EPYC).", "r²SCAN relaxation of the glass in the DFT code, 6 runs (112 atoms): 131 to 828 s each on 16 vCPUs (AMD EPYC, Intel Xeon).", "levels of the glass in the DFT code, once with HSE06 and twice with dielectric-dependent PBE0, 6 runs (112 atoms): 359 to 433 s each on 16 vCPUs (AMD EPYC).", "melt and quench of the insulator on the channel with PET-MAD, 10 runs (278 atoms): 1,139 to 3,439 s each on 16 vCPUs (AMD EPYC, Intel Xeon).", "r²SCAN relaxation of the stack in the DFT code, 10 runs (374 atoms): 170 to 473 s each on 16 vCPUs (Intel Xeon)."]}